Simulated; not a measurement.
{"formula": "C24H18N4", "space_group": "P-1", "property": "orbital make-up of the electronic states", "method": {"name": "r²SCAN+rVV10, with Löwdin's projections of the states", "program": "our DFT code", "known_error": "In our tests on 61 crystals, our DFT code and VASP agreed within 0.05 eV on a centre and 1 point on a share nine times in ten, but another choice of orbitals often changes a share by 10 to 60% of itself, and typically moves a centre by 0.1 eV, or by 0.3 for an early metal's d and 0.7 for a metal's p."}, "notes": ["Our DFT code projects the states on free atoms' orbitals, made orthogonal by Löwdin's method, and our own script averages over energy, so counts and shares are approximate.", "A shell's centre is the mean energy of the middle 80% of its filled states, over all its element's atoms, and its marks are the means around their 10% and 90% points. Its count includes its share of the bonds, so a formally empty shell has one too.", "What a shell has below the lowest energy that is counted, as in the 2s bands of N, O and F, is left out, so its count can be short.", "Energies are from the valence-band top, and states are counted down to −12 eV. A shell may have gaps between its marks, so its centre is a mean and needn't be a level. Weight in a distant band can pull a mark far out, and the centre too.", "The shares of the highest filled and the lowest empty state are means over any states that are degenerate with them. Those within 0.3 eV can differ, since a flatter band nearby can outweigh that state.", "The rest of the states lies in shells that aren't named, such as most elements' outer s, or in no orbital, as between the atoms.", "The remaining notes are on the crystal's structure and ground state.", "In a crystal of molecules, the gap in r²SCAN+rVV10 was typically 35 to 45% narrower than by G₀W₀ in our tests."], "structure": {"cell": {"a": 6.087, "b": 6.957, "c": 10.26, "alpha": 90.67, "beta": 91.97, "gamma": 94.43}, "sites": [["C", "2i", 0.0186, 0.2476, 0.4595], ["C", "2i", 0.0722, 0.4272, 0.2209], ["C", "2i", 0.1104, 0.7012, 0.762], ["C", "2i", 0.1394, 0.7911, 0.6417], ["C", "2i", 0.2028, 0.3727, 0.4407], ["C", "2i", 0.2297, 0.464, 0.3216], ["C", "2i", 0.284, 0.8745, 0.1041], ["C", "2i", 0.3052, 0.1694, 0.7968], ["C", "2i", 0.3355, 0.9224, 0.6217], ["C", "2i", 0.3573, 0.983, 0.2135], ["C", "2i", 0.397, 0.2763, 0.9031], ["C", "2i", 0.4307, 0.0376, 0.7359], ["H", "2i", 0.0071, 0.8225, 0.4481], ["H", "2i", 0.0934, 0.4985, 0.1282], ["H", "2i", 0.121, 0.891, 0.0606], ["H", "2i", 0.1396, 0.1918, 0.7609], ["H", "2i", 0.2328, 0.7274, 0.841], ["H", "2i", 0.2535, 0.0835, 0.2574], ["H", "2i", 0.3251, 0.4, 0.5194], ["H", "2i", 0.3064, 0.3852, 0.9497], ["H", "2i", 0.3721, 0.5642, 0.3075], ["N", "2i", 0.4014, 0.7454, 0.0464], ["N", "2i", 0.4108, 0.9334, 0.5054]], "relaxed_in": "r²SCAN+rVV10", "starting_structure": "a measured one from the Crystallography Open Database"}, "values": {"filled_shells": {"C 2p": {"electrons_per_atom": 2.8, "centre_eV": -4.84, "lower_mark_eV": -9.6, "upper_mark_eV": -1.2}, "H 1s": {"electrons_per_atom": 0.7, "centre_eV": -5.85, "lower_mark_eV": -9.9, "upper_mark_eV": -3.1}, "N 2p": {"electrons_per_atom": 3.4, "centre_eV": -3.64, "lower_mark_eV": -8.9, "upper_mark_eV": -0.4}}, "shares_within_0.3_eV_of_the_valence_band_top_percent": {"N 2p": 52, "C 2p": 34, "H 1s": 1, "the rest": 13}, "shares_within_0.3_eV_of_the_conduction_band_bottom_percent": {"C 2p": 77, "N 2p": 19, "the rest": 4}, "shares_of_the_highest_filled_state_percent": {"N 2p": 64, "C 2p": 18, "H 1s": 1, "the rest": 18}, "shares_of_the_lowest_empty_state_percent": {"C 2p": 77, "N 2p": 18, "the rest": 5}}, "ground_state": {"method": "r²SCAN+rVV10", "program": "our DFT code", "energy_above_hull_meV_per_atom": 236, "magnetic_order": "none"}, "notes_on_the_results": {"notes": ["The remaining notes are on the crystal's structure and ground state.", "Its volume ends 7% smaller than in the measured structure from which it began. The calculation leaves out thermal and zero-point expansion."]}, "run_times": {"this_property": ["Our DFT code, r²SCAN+rVV10 single point with density of states (46 atoms, 48 k-points, 432-point k-mesh for the density of states): 59 s on 16 vCPUs (AMD EPYC)."]}}